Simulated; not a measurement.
{"formula": "Hf2PdZn16", "space_group": "R3m", "property": "optical response and colour of a metal", "method": {"name": "r²SCAN", "program": "dft", "known_error": "In our tests on 21 metals, its reflectance near 633 nm missed the measured one by 4 percentage points in the median, but by 19 to 28 in copper, TiN and AuAl₂, and in an earlier test by 38 in VN."}, "notes": ["The spectrum is that of independent particles, without local fields or spin–orbit coupling. The free electrons' damping isn't calculated, but taken as 0.1 eV. The transitions between bands are smeared by 0.1 eV, and their lifetimes, which would smooth peaks and dips, are left out.", "A reflectance is a flat surface's at normal incidence, and the colour is that of its mirror reflection in daylight. They and ε are means over polarisations. The film is free-standing and has that mean ε, and the sunlight is AM1.5G. The sphere is far smaller than the wavelength, and a value for a range is a mean over photon energy. The dip is the lowest clear local minimum from 390 to 750 nm, and its place is only rough.", "The lowest plasmon is taken as the first energy at which ε₁ rises through zero with an ε₂ under 2, or under 5 if that zero is sharp. The strongest peak of energy loss can lie far higher. Over 8 eV ε₁ often grazes zero, so the plasmon can be many eV wide, and another zero could have counted. Its energy hasn't been tested against measurement."], "structure": {"cell": {"a": 8.668, "c": 12.769}, "sites": [["Hf", "3a", 0, 0, 0], ["Hf", "3a", 0, 0, 0.3296], ["Pd", "3a", 0, 0, 0.5642], ["Zn", "3a", 0, 0, 0.7694], ["Zn", "9b", 0.1632, 0.8368, 0.1464], ["Zn", "9b", 0.1665, 0.8335, 0.4967], ["Zn", "9b", 0.1747, 0.8253, 0.8464], ["Zn", "18c", 0.0345, 0.3675, 0.3292]], "relaxed_in": "r²SCAN", "starting_structure": "a calculated one from the Alexandria database"}, "values": {"unscreened_plasma_energy_of_free_electrons_eV": 3.99, "polarisation_of_plasmon_and_onset": "none, as they are those of the mean ε", "lowest_plasmon_eV": 13.41, "interband_onset_eV": null, "reflectance_percent": {"450 nm": 53, "550 nm": 53, "633 nm": 55, "650 nm": 55}, "permittivity_at_633_nm": {"ε1": 2.0, "ε2": 24}, "dip_in_reflectance": {"wavelength_nm": 490, "reflectance_percent": 52}, "interband_ε2": {"0.5 eV": 93, "0.75 eV": 57, "1 eV": 38, "1.25 eV": 27, "1.5 eV": 23, "2 eV": 24, "3 eV": 23, "5 eV": 7.8}, "colour_CIELAB": {"L*": 78, "a*": 2, "b*": 1, "C*": 2}, "sunlight_absorbed_by_an_opaque_piece_percent": 40, "daylight_through_a_10_nm_film_percent": 20, "width_of_hyperbolic_range_eV": 0.0, "absorption_of_a_small_sphere_in_water_um2_per_um3": {"400 to 700 nm": 11, "700 to 1350 nm": 5.2}, "mean_interband_ε2_from_800_to_2500_nm": 44}, "ground_state": {"method": "r²SCAN", "program": "dft", "energy_above_hull_meV_per_atom": 23, "magnetic_order": "none"}, "notes_on_the_results": {"notes": ["The mean ε₁ first rises through zero at 1.60 eV, but with an ε₂ of 23 that is too damped to count as a plasmon. The lowest zero that is sharp, or has little loss, is the plasmon at 13.41 eV.", "The mean ε₂ of the transitions between bands is already over 1 at 0.3 eV, the lowest energy that is looked at, so no onset is given. A clear window, in which it stays under 1 just above the plasmon, is looked for only where the plasmon lies under 5 eV.", "The absorption of a small sphere of it in water has no strong, clear peak between 0.5 and 5 eV, but rises to 54 μm² per μm³ by 5 eV. The sphere's plasmon needs ε₁ near −3.5 and a small ε₂.", "From 2.98 eV to 3.15 eV, ε₁ is negative for one polarisation and positive for another, and that is the widest of several such stretches. But to count as hyperbolic it has to be larger in size than ε₂ in both, and no such range is 0.05 eV wide. Within that stretch it comes nearest at 3.08 eV, where ε is −1.8 + 22i across c and 1.9 + 25i along c."]}, "run_times": {"this_property": ["r²SCAN single point with independent-particle optics (19 atoms, 200 k-points, 232 bands, k·p interpolation between the k-points): 4.5 min on 4 vCPUs (Intel Xeon)."]}}